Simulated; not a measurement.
{"formula": "Y2PtAl", "space_group": "P2_1/m", "property": "relaxed structure and formation energy", "method": {"name": "r²SCAN", "program": "dft", "known_error": "On alloys and other crystals with few anions or none in our tests, it missed measured formation enthalpies by 0.05 eV per atom and volumes by 1.5% on average. Its competing phases and elements may have used any of our builds. Put on one zero, their energies agreed within 0.13 meV per atom in nine of ten, but about one magnetic run in fifty ended in another state."}, "notes": ["A learned potential took the relaxation's first steps, and DFT finished it. No distortion of lower symmetry was looked for, except any that an order of spins or orbitals brings, so the crystal may be unstable against one.", "The values with spin–orbit coupling rest on a further run, with no atom moved. All the others leave it out.", "The hull is built from a list of measured and predicted phases of these elements, in the same method. Most of those were relaxed by a learned potential and then loosely by DFT, which in a few left the potential's cell as it was.", "In our tests the cohesive energies of 22 transition metals missed by 0.4 eV per atom on average, and a compound carries its elements' errors in proportion.", "The states at the Fermi level are averaged over about 0.1 eV.", "A label such as Y1 counts that element's sites, in the structure's order.", "The formation energy is relative to hcp Y (ferromagnetic in r²SCAN, unlike the real metal; the moments lower that metal by about 40 meV per Y atom), fcc Pt and fcc Al.", "Our list of phases has no other structure of this formula, so none was compared."], "values": {"formation_energy_eV_per_atom": -0.902, "energy_above_hull_meV_per_atom": 57, "cohesive_energy_eV_per_atom": 5.28, "band_gap_eV": 0.0, "states_at_fermi_level_per_eV_per_atom": 0.66, "unenhanced_sommerfeld_coefficient_mJ_per_K2_per_mol_of_atoms": 1.55, "density_g_per_cm3": 7.08, "volume_Å3_per_atom": 23.44, "magnetic_order": "none", "formation_energy_with_spin_orbit_eV_per_atom": -0.899, "band_gap_with_spin_orbit_eV": 0.0, "states_at_fermi_level_with_spin_orbit_per_eV_per_atom": 0.65, "dimensions_of_bonding": 3, "is_polar": false, "nearest_neighbours_Å": {"Pt–Al": 2.71, "Y–Pt": 2.88}, "neighbours": {"Y1": "3 Pt (1 at 2.88 and 2 at 3.03 Å), 4 Al (1 at 3.10, 2 at 3.11 and 1 at 3.15 Å) and 5 Y (2 at 3.60, 2 at 3.62 and 1 at 3.63 Å)", "Y2": "4 Pt (2 at 2.98 and 2 at 3.15 Å), 3 Al (1 at 3.03 and 2 at 3.09 Å) and 5 Y (2 at 3.60, 1 at 3.63 and 2 at 3.68 Å)", "Pt": "2 Al at 2.71 Å and 7 Y at 2.88 to 3.15 Å", "Al": "2 Pt at 2.71 Å (110° apart) and 7 Y at 3.03 to 3.15 Å"}, "lowest_mixture_of_other_formulas": [{"formula": "Y4PtAl", "space_group": "F-43m", "share_of_atoms": 0.5, "formation_energy_eV_per_atom": -0.677, "structure_is_from": "Alexandria"}, {"formula": "YPtAl", "space_group": "Pnma", "share_of_atoms": 0.5, "formation_energy_eV_per_atom": -1.241, "structure_is_from": "the Materials Project"}], "energy_above_that_mixture_meV_per_atom": 57}, "structure": {"cell": {"a": 5.987, "b": 4.435, "c": 7.596, "beta": 111.6}, "sites": [["Y", "2e", 0.1733, 0.25, 0.4116], ["Y", "2e", 0.7363, 0.25, 0.9293], ["Pt", "2e", 0.1716, 0.25, 0.7909], ["Al", "2e", 0.6182, 0.25, 0.2845]], "relaxed_in": "r²SCAN", "before_relaxation": {"source": "a calculated one from the Alexandria database", "space_group": "P2_1/m", "cell": {"a": 5.99, "b": 4.421, "c": 7.638, "beta": 111.06}, "sites": [["Y", "2e", 0.1757, 0.25, 0.4112], ["Y", "2e", 0.7363, 0.25, 0.9292], ["Pt", "2e", 0.1684, 0.25, 0.7903], ["Al", "2e", 0.619, 0.25, 0.2867]]}}, "notes_on_the_results": {"notes": ["No lower state came from starting with parallel or opposed spins."]}, "run_times": {"relaxation_and_ground_state": ["The learned potential PET-MAD, first guess at the structure, which DFT may not use (8 atoms): 14 s on 4 vCPUs (AMD EPYC).", "r²SCAN single point, 3 runs (8 atoms): from 9 s to 15 s (both of those: 200 k-points, light settings) on 4 vCPUs, summing to 39 s.", "r²SCAN single point, 9 runs: from 6 s (8 atoms, 200 k-points, spin-polarised, light settings) to 17 s (16 atoms, 100 k-points, spin-polarised, light settings) on 16 vCPUs (AMD EPYC), summing to 87 s.", "r²SCAN relaxation, 2 runs (8 atoms): 15 s (210 k-points, 7 steps) and 15 s (490 k-points, 5 steps) on 16 vCPUs (AMD EPYC).", "r²SCAN single point with band energies (8 atoms, 240 k-points, bands at 327 k-points): 10 s on 16 vCPUs (AMD EPYC).", "r²SCAN single point with density of states (8 atoms, 96 k-points, 768-point k-mesh for the density of states): 8 s on 16 vCPUs (AMD EPYC).", "r²SCAN+SOC single point with density of states (8 atoms, 96 k-points, 768-point k-mesh for the density of states): 23 s on 16 vCPUs (AMD EPYC).", "Together these used 46 vCPU-minutes."]}}